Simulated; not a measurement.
{"formula": "Mn3Ir", "space_group": "Cmcm", "property": "a calculation that gave no result", "of": {"calculation": "magnetocrystalline anisotropy", "settings": {"functional": "r2SCAN", "self-consistent": false}}, "method": {"name": "magnetocrystalline anisotropy, for the crystal as relaxed in r²SCAN", "program": "dft"}, "notes": ["The remaining notes are on the crystal's structure and ground state.", "r²SCAN can give a metal moments that are too large, or that the real one lacks, and can choose the wrong order.", "r²SCAN's large moments on Mn made several metals' volumes over 5% too large in our tests."], "caution": "The crystal's structure or ground state is in some doubt; see the notes after the results.", "structure": {"cell": {"a": 5.482, "b": 9.271, "c": 8.839}, "sites": [["Mn", "4a", 0, 0, 0], ["Mn", "4c", 0, 0.3285, 0.25], ["Mn", "8d", 0.25, 0.25, 0], ["Mn", "8g", 0.2481, 0.571, 0.25], ["Ir", "4b", 0, 0.5, 0], ["Ir", "4c", 0, 0.8202, 0.25]], "relaxed_in": "r²SCAN", "starting_structure": "a calculated one from the Alexandria database"}, "ground_state": {"method": "r²SCAN", "program": "dft", "energy_above_hull_meV_per_atom": 9, "magnetic_order": "ferrimagnetic"}, "notes_on_the_results": {"notes": ["The anisotropy is not settled, since the spins' response to spin–orbit coupling comes out unstable. An unstable response may be the method's fault, or the calculated collinear order may be no minimum.", "The remaining notes are on the crystal's structure and ground state.", "The crystal's relaxation began in space group P6_3/mmc with 16 atoms in the primitive cell, and didn't keep that symmetry.", "The crystal lies 9 meV per atom above another structure of this formula, one built by analogy with a form of Re₃Ir, in space group Pm-3m.", "A non-collinear magnetic order, of which none was calculated, is likely to be lower."]}, "run_times": {"this_calculation": ["r²SCAN single point with force-theorem magnetic anisotropy, stopped by an error, 3 runs (16 atoms, 180 k-points, spin-polarised): 68 s to 2.5 min each on 16 vCPUs (AMD EPYC), summing to 4.8 min."]}}